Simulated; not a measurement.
{"formula": "RbBe2PH2", "space_group": "Cmcm", "property": "band gap", "method": {"name": "HSE06, without phonons or spin–orbit coupling, but for the values that name the coupling", "program": "dft", "known_error": "In our tests on 150 semiconductors to which it gave 1 to 4 eV, HSE06 missed the measured gap by 0.3 eV on average, and was up to about 1 eV too narrow in ionic ones."}, "notes": ["Coordinates of k are in the reciprocal axes of the conventional cell."], "structure": {"cell": {"a": 7.124, "b": 12.525, "c": 4.364}, "sites": [["Rb", "4c", 0, 0.1759, 0.25], ["Be", "8e", 0.3395, 0, 0], ["P", "4c", 0, 0.6181, 0.25], ["H", "8g", 0.214, 0.9551, 0.25]], "relaxed_in": "r²SCAN", "starting_structure": "a calculated one from the Alexandria database"}, "values": {"band_gap_eV": 3.28, "gap_type": "indirect", "valence_top_at": "Γ", "conduction_bottom_at": "zone-boundary point k = (0, 1, 0)", "least_direct_gap_eV": 3.39, "least_direct_gap_at": "zone-boundary point k = (0, 1, 0)", "band_gap_with_spin_orbit_eV": 3.28}, "ground_state": {"method": "r²SCAN", "program": "dft", "energy_above_hull_meV_per_atom": 0, "band_gap_eV": 2.86, "magnetic_order": "none"}, "notes_on_the_results": {"notes": ["Spin–orbit coupling doesn't change the gap in r²SCAN on this structure, and so is taken not to change HSE06's."]}, "run_times": {"this_property": ["HSE06 single point with band energies (12 atoms, 48 k-points, bands at 2 k-points): 8 s on 16 vCPUs (AMD EPYC).", "r²SCAN+SOC single point with band energies (12 atoms, 48 k-points, with a search for the band edges over many further k-points): 5 s on 16 vCPUs (AMD EPYC).", "Together these used 3.5 vCPU-minutes.", "Of these, the runs added for a study of the band edges with spin–orbit coupling (methods run: r²SCAN+SOC) used 80 vCPU-seconds.", "A calculation may also rest on runs that weren't added for it."]}}